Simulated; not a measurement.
{"formula": "Ba2OsH6", "space_group": "Fm-3m", "property": "phonon spectrum", "method": {"name": "harmonic phonons by finite displacements in r²SCAN", "program": "The DFT code for the forces and phonopy 4.13 for the interpolation, with our own scripts for the force constants and sums", "known_error": "In our tests of r²SCAN on insulators without moments, the highest optical frequency at Γ, without any longitudinal shift, was typically 1.3% from the measured one (91 crystals) and the entropy at 298 K 1.2% (62), with nine in ten within about 6 and 4%, but one soft polar mode was 30% too low."}, "notes": ["The force constants are from frozen waves at 8 distinct wavevectors, on a superlattice that is at least 22 Å across.", "The LO–TO splitting is from Born charges and ε∞ found by perturbation theory with r²SCAN.", "The sums over the modes are given whether or not the crystal survives to each temperature, and leave out anharmonicity and thermal expansion.", "An instability between the calculated wavevectors could be missed, as could a weak one to a uniform strain.", "The Debye temperature is that of a Debye spectrum with the same mean frequency, and can lie far from the usual one, which rests on the sound waves.", "The dispersion's lines are in the reciprocal axes of the conventional cell, and run from Γ up to the wave that doubles the primitive cell. At ζ = 0 the longitudinal modes have their shift for that direction.", "The values leave out spin–orbit coupling.", "The remaining notes are on the crystal's structure and ground state.", "The gap in r²SCAN is typically 20 to 30% too narrow, by our tests.", "With spin–orbit coupling a gap in r²SCAN is usually too narrow, so it needn't be nearer the real one than the gap without."], "values": {"has_imaginary_modes": false, "highest_frequency_cm-1": 1857, "optical_frequencies_at_gamma_cm-1": [100, 100, 100, 110, 110, 110, 497, 497, 497, 754, 754, 754, 794, 794, 794, 830, 830, 830, 1534, 1534, 1534, 1829, 1829, 1857], "frequencies_at_zone_boundary_cm-1": {"L": [55, 55, 89, 89, 97, 110, 110, 114, 124, 503, 512, 512, 751, 751, 773, 792, 792, 794, 827, 827, 827, 1508, 1508, 1601, 1832, 1832, 1855], "X": [64, 64, 66, 78, 78, 116, 116, 129, 135, 511, 511, 517, 753, 753, 768, 791, 793, 793, 826, 826, 826, 1525, 1525, 1547, 1825, 1843, 1856]}, "dispersion_cm-1": {"(ζ, 0, 0)": {"ζ = 0": [0, 0, 0, 100, 100, 100, 110, 110, 170, 497, 497, 497, 754, 754, 754, 794, 794, 794, 830, 830, 830, 1534, 1534, 1586, 1829, 1829, 1857], "ζ = 1/2": [36, 36, 75, 86, 96, 96, 112, 112, 162, 504, 504, 507, 753, 753, 761, 793, 794, 794, 828, 828, 828, 1530, 1530, 1570, 1827, 1836, 1856], "ζ = 1": [64, 64, 66, 78, 78, 116, 116, 129, 135, 511, 511, 517, 753, 753, 768, 791, 793, 793, 826, 826, 826, 1525, 1525, 1547, 1825, 1843, 1856]}, "(ζ, ζ, 0)": {"ζ = 0": [0, 0, 0, 100, 100, 100, 110, 110, 170, 497, 497, 497, 754, 754, 754, 794, 794, 794, 830, 830, 830, 1534, 1534, 1586, 1829, 1829, 1857], "ζ = 1/2": [53, 58, 84, 88, 90, 107, 109, 112, 141, 506, 509, 512, 751, 758, 764, 792, 793, 793, 827, 827, 827, 1508, 1533, 1578, 1832, 1833, 1855], "ζ = 1": [64, 64, 66, 78, 78, 116, 116, 129, 135, 511, 511, 517, 753, 753, 768, 791, 793, 793, 826, 826, 826, 1525, 1525, 1547, 1825, 1843, 1856]}, "(ζ, ζ, ζ)": {"ζ = 0": [0, 0, 0, 100, 100, 100, 110, 110, 170, 497, 497, 497, 754, 754, 754, 794, 794, 794, 830, 830, 830, 1534, 1534, 1586, 1829, 1829, 1857], "ζ = 1/4": [35, 35, 60, 96, 96, 101, 110, 110, 156, 500, 505, 505, 752, 752, 763, 793, 793, 794, 828, 829, 829, 1521, 1521, 1594, 1830, 1830, 1856], "ζ = 1/2": [55, 55, 89, 89, 97, 110, 110, 114, 124, 503, 512, 512, 751, 751, 773, 792, 792, 794, 827, 827, 827, 1508, 1508, 1601, 1832, 1832, 1855]}}, "density_of_states": {"bin_width_cm-1": 100, "percent_of_modes": [19, 15, 0, 0, 0, 11, 0, 22, 11, 0, 0, 0, 0, 0, 0, 11, 0, 0, 11]}, "mean_frequency_cm-1": 727, "mean_frequency_by_element_cm-1": {"Ba": 92, "Os": 118, "H": 1040}, "debye_temperature_of_the_mean_frequency_K": 1395, "widest_gap_cm-1": 678, "branch_groups": [{"branches": 9, "range_cm-1": [0, 170], "kinetic_energy_percent": {"Ba": 67, "Os": 33}}, {"branches": 3, "range_cm-1": [497, 517], "kinetic_energy_percent": {"H": 100}}, {"branches": 3, "range_cm-1": [751, 773], "kinetic_energy_percent": {"H": 100}}, {"branches": 3, "range_cm-1": [791, 794], "kinetic_energy_percent": {"H": 100}}, {"branches": 3, "range_cm-1": [826, 830], "kinetic_energy_percent": {"H": 99}}, {"branches": 3, "range_cm-1": [1508, 1601], "kinetic_energy_percent": {"H": 99}}, {"branches": 2, "range_cm-1": [1825, 1843], "kinetic_energy_percent": {"H": 100}}, {"branches": 1, "range_cm-1": [1854, 1857], "kinetic_energy_percent": {"H": 100}}], "zero_point_energy_meV_per_atom": 135.2, "vibrational_free_energy_meV_per_atom": {"50 K": 135, "100 K": 132, "200 K": 122, "298 K": 106, "600 K": 34, "1000 K": -106}, "vibrational_entropy_J_per_K_mol_atoms": {"50 K": 2.8, "100 K": 7.0, "200 K": 12.8, "298 K": 17.3, "600 K": 28.3, "1000 K": 38.7}, "isochoric_heat_capacity_J_per_K_mol_atoms": {"50 K": 4.8, "100 K": 7.2, "200 K": 9.9, "298 K": 12.8, "600 K": 18.6, "1000 K": 21.9}, "isochoric_specific_heat_at_298_K_J_per_g_K": 0.244, "mean_on_site_force_constant_N_per_m": {"Ba": 77, "Os": 436, "H": 78}, "rms_displacement_along_one_axis_at_298_K_Å": {"Ba": 0.101, "Os": 0.086, "H": 0.165}, "rms_displacement_along_one_axis_at_0_K_Å": {"Ba": 0.039, "Os": 0.033, "H": 0.142}}, "structure": {"cell": {"a": 8.056}, "sites": [["Ba", "8c", 0.25, 0.25, 0.25], ["Os", "4a", 0, 0, 0], ["H", "24e", 0.215, 0, 0]], "relaxed_in": "r²SCAN", "starting_structure": "a calculated one from the Materials Project"}, "ground_state": {"method": "r²SCAN", "program": "dft", "energy_above_hull_meV_per_atom": 0, "magnetic_order": "none"}, "notes_on_the_results": {"notes": ["The optical frequencies at Γ are without the shift of the longitudinal modes, which takes none above the highest.", "The zone's boundary is listed only where a wave doubles the cell. The softest mode there has 51% of its kinetic energy on Os and 47% on Ba, and moves the atoms mostly across the wavevector."]}, "run_times": {"this_property": ["r²SCAN single point, 5 runs (9 atoms, 256 k-points): 8 to 29 s each on 4 vCPUs (AMD EPYC), summing to 1.8 min.", "r²SCAN single point, 31 runs: from 12 s (18 atoms, 128 k-points) to 38 s (36 atoms, 64 k-points) on 16 vCPUs, summing to 13 min.", "r²SCAN DFPT permittivity and Born charges with their ground state (9 atoms, 5×5×5 k-mesh, further k-points of its own for the field's response): 14 s on 4 vCPUs (AMD EPYC).", "phonopy, phonon spectrum and thermal properties from given force constants (9 atoms): 3 s on 4 vCPUs (AMD EPYC).", "phonopy, phonon density of states from given force constants (9 atoms): 3 s on 4 vCPUs (AMD EPYC).", "phonopy, phonon dispersion from given force constants (9 atoms): 2 s on 4 vCPUs (AMD EPYC).", "Together these used 3.5 vCPU-hours."]}}